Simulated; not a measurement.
{"formula": "Zr3Ni2Cu4", "space_group": "P-62m", "property": "optical response and colour of a metal", "method": {"name": "r²SCAN", "program": "dft", "known_error": "In our tests on 21 metals, its reflectance near 633 nm missed the measured one by 4 percentage points in the median, but by 19 to 28 in copper, TiN and AuAl₂, and in an earlier test by 38 in VN."}, "notes": ["The spectrum is that of independent particles, without local fields or spin–orbit coupling. The free electrons' damping isn't calculated, but taken as 0.1 eV. The transitions between bands are smeared by 0.1 eV, and their lifetimes, which would smooth peaks and dips, are left out.", "A reflectance is a flat surface's at normal incidence, and the colour is that of its mirror reflection in daylight. They and ε are means over polarisations. The film is free-standing and has that mean ε, and the sunlight is AM1.5G. The sphere is far smaller than the wavelength, and a value for a range is a mean over photon energy. The dip is the lowest clear local minimum from 390 to 750 nm, and its place is only rough.", "r²SCAN puts the filled d bands of Cu too high, so any transitions from them begin too low, in a true metal by some tenths of an eV.", "The lowest plasmon is taken as the first energy at which ε₁ rises through zero with an ε₂ under 2, or under 5 if that zero is sharp. The strongest peak of energy loss can lie far higher. Over 8 eV ε₁ often grazes zero, so the plasmon can be many eV wide, and another zero could have counted. Its energy hasn't been tested against measurement."], "values": {"unscreened_plasma_energy_of_free_electrons_eV": 3.45, "least_unscreened_plasma_energy_over_polarisations_eV": 2.6, "polarisation_of_plasmon_and_onset": "along c", "lowest_plasmon_eV": 14.49, "interband_onset_eV": null, "reflectance_percent": {"450 nm": 56, "550 nm": 52, "633 nm": 51, "650 nm": 51}, "permittivity_at_633_nm": {"ε1": 2.9, "ε2": 19}, "dip_in_reflectance": {"wavelength_nm": 670, "reflectance_percent": 50}, "interband_ε2": {"0.5 eV": 112, "0.75 eV": 74, "1 eV": 37, "1.25 eV": 29, "1.5 eV": 19, "2 eV": 19, "3 eV": 14, "5 eV": 7.0}, "colour_CIELAB": {"L*": 78, "a*": -1, "b*": -3, "C*": 3}, "sunlight_absorbed_by_an_opaque_piece_percent": 39, "daylight_through_a_10_nm_film_percent": 22, "width_of_hyperbolic_range_eV": 0.0, "absorption_of_a_small_sphere_in_water_um2_per_um3": {"400 to 700 nm": 14, "700 to 1350 nm": 5.8}, "mean_interband_ε2_from_800_to_2500_nm": 51}, "structure": {"cell": {"a": 6.795, "c": 3.36}, "sites": [["Zr", "3f", 0.4096, 0, 0], ["Ni", "2d", "1/3", "2/3", 0.5], ["Cu", "1a", 0, 0, 0], ["Cu", "3g", 0.7414, 0, 0.5]], "relaxed_in": "r²SCAN", "starting_structure": "a guess, made by putting other elements into another crystal's structure, and relaxing or resizing it with learned potentials"}, "ground_state": {"method": "r²SCAN", "program": "dft", "energy_above_hull_meV_per_atom": 6, "magnetic_order": "none"}, "notes_on_the_results": {"notes": ["The free electrons' plasma energy is 3.45 eV (2.6 across c and 4.7 along c). The plasmon is given for light polarised along c, where the crystal conducts best. That polarisation's ε₁ first rises through zero at 2.19 eV, but with an ε₂ of 19 that is too damped to count as a plasmon. The lowest zero that is sharp, or has little loss, is the plasmon at 14.49 eV.", "Up to 8 eV, the mean ε₂ of the transitions between bands has a local peak of 22 at 2.4 eV. For light polarised along c, the ε₂ of the transitions between bands is already over 1 at 0.3 eV, the lowest energy that is looked at, so no onset is given. A clear window, in which it stays under 1 just above the plasmon, is looked for only where the plasmon lies under 5 eV.", "At 633 nm, by axis, ε is 5.4 + 19i across c and −2.1 + 17i along c. Depending on the polarisation, it reflects 49% across c and 54% along c, a contrast of 5 points.", "The absorption of a small sphere of it in water has no strong, clear peak between 0.5 and 5 eV, but rises to 74 μm² per μm³ by 5 eV. The sphere's plasmon needs ε₁ near −3.5 and a small ε₂.", "From 1.63 eV to 2.18 eV, ε₁ is negative for one polarisation and positive for another, and that is the widest of several such stretches. But to count as hyperbolic it has to be larger in size than ε₂ in both, and no such range is 0.05 eV wide. Within that stretch it comes nearest at 1.79 eV, where ε is 3.5 + 17i across c and −3.6 + 17i along c."]}, "run_times": {"this_property": ["r²SCAN single point with independent-particle optics (9 atoms, 637 k-points, 144 bands, k·p interpolation between the k-points): 95 s on 4 vCPUs (AMD EPYC)."]}}